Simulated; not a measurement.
{"formula": "Na2Pt(BO3)2", "space_group": "R-3", "property": "orbital make-up of the electronic states", "method": {"name": "r²SCAN, with Löwdin's projections of the states", "program": "our DFT code", "known_error": "In our tests on 61 crystals, our DFT code and VASP agreed within 0.05 eV on a centre and 1 point on a share nine times in ten, but another choice of orbitals often changes a share by 10 to 60% of itself, and typically moves a centre by 0.1 eV, or by 0.3 for an early metal's d and 0.7 for a metal's p."}, "notes": ["Our DFT code projects the states on free atoms' orbitals, made orthogonal by Löwdin's method, and our own script averages over energy, so counts and shares are approximate.", "A shell's centre is the mean energy of the middle 80% of its filled states, over all its element's atoms, and its marks are the means around their 10% and 90% points. Its count includes its share of the bonds, so a formally empty shell has one too.", "What a shell has below the lowest energy that is counted, as in the 2s bands of N, O and F, is left out, so its count can be short.", "Energies are from the valence-band top, and states are counted down to −12 eV. A shell may have gaps between its marks, so its centre is a mean and needn't be a level. Weight in a distant band can pull a mark far out, and the centre too.", "The shares of the highest filled and the lowest empty state are means over any states that are degenerate with them. Those within 0.3 eV can differ, since a flatter band nearby can outweigh that state.", "The rest of the states lies in shells that aren't named, such as most elements' outer s, or in no orbital, as between the atoms. Most metals' empty p shells aren't projected on, so their neighbours' counts and shares take in part of that weight.", "These states are calculated without spin–orbit coupling, which would split Pt 5d.", "The remaining notes are on the crystal's structure and ground state.", "In our tests on compounds of Rh, Ir, Pd, Pt or Au with oxygen or a halogen, the gap in r²SCAN was typically 30 to 50% narrower than HSE06's, which may itself be too wide."], "values": {"filled_shells": {"Pt 5d": {"electrons_per_atom": 7.7, "centre_eV": -3.29, "lower_mark_eV": -7.2, "upper_mark_eV": -0.3}, "B 2p": {"electrons_per_atom": 1.0, "centre_eV": -5.12, "lower_mark_eV": -7.0, "upper_mark_eV": -2.1}, "O 2p": {"electrons_per_atom": 5.0, "centre_eV": -3.56, "lower_mark_eV": -7.0, "upper_mark_eV": -0.9}}, "shares_within_0.3_eV_of_the_valence_band_top_percent": {"O 2p": 57, "Pt 5d": 39, "B 2p": 1, "the rest": 3}, "shares_within_0.3_eV_of_the_conduction_band_bottom_percent": {"Pt 5d": 46, "O 2p": 36, "B 2p": 8, "the rest": 9}, "shares_of_the_highest_filled_state_percent": {"O 2p": 58, "Pt 5d": 40, "the rest": 1}, "shares_of_the_lowest_empty_state_percent": {"Pt 5d": 44, "O 2p": 37, "B 2p": 9, "the rest": 10}}, "structure": {"cell": {"a": 4.885, "c": 16.324}, "sites": [["Na", "6c", 0, 0, 0.1879], ["Pt", "3a", 0, 0, 0], ["B", "6c", 0, 0, 0.4009], ["O", "18f", 0.0313, 0.4104, 0.2603]], "relaxed_in": "r²SCAN", "starting_structure": "a calculated one, made by putting other elements into a structure from the Materials Project or the Crystallography Open Database and relaxing it with the learned potential PET-OMat"}, "ground_state": {"method": "r²SCAN", "program": "our DFT code", "energy_above_hull_meV_per_atom": 11, "magnetic_order": "none"}, "run_times": {"this_property": ["Our DFT code, r²SCAN single point with density of states (11 atoms, 6×6×6 k-mesh, 14×14×14 k-mesh for the density of states): 17 s on 16 vCPUs (Intel Xeon)."]}}